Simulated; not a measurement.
{"formula": "Bi6O5F8", "space_group": "P1", "property": "orbital make-up of the electronic states", "method": {"name": "r²SCAN, with Löwdin's projections of the states", "program": "our DFT code", "known_error": "In our tests on 61 crystals, our DFT code and VASP agreed within 0.05 eV on a centre and 1 point on a share nine times in ten, but another choice of orbitals often changes a share by 10 to 60% of itself, and typically moves a centre by 0.1 eV, or by 0.3 for an early metal's d and 0.7 for a metal's p."}, "notes": ["Our DFT code projects the states on free atoms' orbitals, made orthogonal by Löwdin's method, and our own script averages over energy, so counts and shares are approximate.", "A shell's centre is the mean energy of the middle 80% of its filled states, over all its element's atoms, and its marks are the means around their 10% and 90% points. Its count includes its share of the bonds, so a formally empty shell has one too.", "What a shell has below the lowest energy that is counted, as in the 2s bands of N, O and F, is left out, so its count can be short.", "Energies are from the valence-band top, and states are counted down to −12 eV, or −17 for Bi 6s. A shell may have gaps between its marks, so its centre is a mean and needn't be a level. Weight in a distant band can pull a mark far out, and the centre too.", "The shares of the highest filled and the lowest empty state are means over any states that are degenerate with them. Those within 0.3 eV can differ, since a flatter band nearby can outweigh that state.", "The rest of the states lies in shells that aren't named, such as most elements' outer s, or in no orbital, as between the atoms.", "These states are calculated without spin–orbit coupling, which would split Bi 6p.", "The remaining notes are on the crystal's structure and ground state.", "With spin–orbit coupling a gap in r²SCAN is usually too narrow, so it needn't be nearer the real one than the gap without."], "caution": "The crystal's structure or ground state is in some doubt; see the notes after the results.", "structure": {"cell": {"a": 3.994, "b": 5.836, "c": 12.158, "alpha": 90.25, "beta": 89.66, "gamma": 89.68}, "sites": [["Bi", "1a", 0, 0, 0], ["Bi", "1a", 0.005, 0.0156, 0.6787], ["Bi", "1a", 0.0687, 0.0178, 0.369], ["Bi", "1a", 0.4905, 0.4674, 0.1795], ["Bi", "1a", 0.4977, 0.4276, 0.8452], ["Bi", "1a", 0.5098, 0.4491, 0.5134], ["O", "1a", 0.4715, 0.2861, 0.3489], ["O", "1a", 0.4935, 0.2109, 0.0037], ["O", "1a", 0.4982, 0.2113, 0.6911], ["O", "1a", 0.9868, 0.2353, 0.5282], ["O", "1a", 0.9977, 0.2175, 0.8424], ["F", "1a", 0.0022, 0.7349, 0.8573], ["F", "1a", 0.4523, 0.9198, 0.4918], ["F", "1a", 0.4841, 0.8064, 0.2755], ["F", "1a", 0.4941, 0.7233, 0.0201], ["F", "1a", 0.5174, 0.703, 0.6895], ["F", "1a", 0.9758, 0.638, 0.4332], ["F", "1a", 0.9923, 0.6485, 0.1603], ["F", "1a", 0.9999, 0.1963, 0.1788]], "relaxed_in": "r²SCAN", "starting_structure": "a calculated one from the Alexandria database"}, "values": {"filled_shells": {"Bi 6s": {"electrons_per_atom": 1.8, "centre_eV": -7.82, "lower_mark_eV": -9.8, "upper_mark_eV": -0.6}, "Bi 6p": {"electrons_per_atom": 1.2, "centre_eV": -3.7, "lower_mark_eV": -5.1, "upper_mark_eV": -1.1}, "O 2p": {"electrons_per_atom": 5.0, "centre_eV": -2.08, "lower_mark_eV": -5.6, "upper_mark_eV": -0.4}, "F 2p": {"electrons_per_atom": 5.6, "centre_eV": -3.39, "lower_mark_eV": -5.1, "upper_mark_eV": -1.8}}, "shares_within_0.3_eV_of_the_valence_band_top_percent": {"O 2p": 59, "Bi 6s": 18, "F 2p": 16, "Bi 6p": 6, "the rest": 2}, "shares_within_0.3_eV_of_the_conduction_band_bottom_percent": {"Bi 6p": 76, "O 2p": 5, "Bi 6s": 4, "F 2p": 3, "the rest": 12}, "shares_of_the_highest_filled_state_percent": {"O 2p": 61, "Bi 6s": 19, "F 2p": 13, "Bi 6p": 5, "the rest": 2}, "shares_of_the_lowest_empty_state_percent": {"Bi 6p": 78, "Bi 6s": 6, "O 2p": 4, "F 2p": 2, "the rest": 11}}, "ground_state": {"method": "r²SCAN", "program": "our DFT code", "energy_above_hull_meV_per_atom": 44, "magnetic_order": "none"}, "notes_on_the_results": {"notes": ["The remaining notes are on the crystal's structure and ground state.", "Another structure of this formula, one from the Materials Project in space group P2_1/c, lies 10 meV per atom below the crystal.", "Without spin–orbit coupling, a wide gap in r²SCAN of an oxide of Bi is typically within about 10% of the measured edge of absorption."]}, "run_times": {"this_property": ["Our DFT code, r²SCAN single point with density of states (19 atoms, 105 k-points, 700-point k-mesh for the density of states): 4.1 min on 16 vCPUs (Intel Xeon)."]}}